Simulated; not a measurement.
{"formula": "NiPt12Cu3", "space_group": "P4/mmm", "property": "Bader charges", "method": {"name": "r²SCAN, with Bader's analysis of the density", "program": "our DFT code", "known_error": "In our tests on over 100 crystals, our DFT code's and VASP's mean charges of an element differed by 0.01 e in the median, and by about 0.3 e at most, in perchlorates, where our DFT code's match a calculation with all the electrons."}, "notes": ["A Bader charge is not an oxidation state: in a salt it's usually smaller, and in an alloy it also counts how the atoms share the space.", "Our own script averages the atoms' charges, and gives any maximum of the density on a bond between two like atoms of a non-metal or metalloid to those atoms.", "Electrons between the atoms, as in an electride, count as an atom's unless the density has a maximum there.", "The values leave out spin–orbit coupling.", "The remaining notes are on the crystal's structure and ground state.", "r²SCAN can give a metal moments that are too large, or that the real one lacks, and can choose the wrong order."], "structure": {"cell": {"a": 3.861, "c": 15.448}, "sites": [["Ni", "1a", 0, 0, 0], ["Pt", "1c", 0.5, 0.5, 0], ["Pt", "1d", 0.5, 0.5, 0.5], ["Pt", "2h", 0.5, 0.5, 0.2496], ["Pt", "4i", 0, 0.5, 0.1238], ["Pt", "4i", 0, 0.5, 0.3747], ["Cu", "1b", 0, 0, 0.5], ["Cu", "2g", 0, 0, 0.2495]], "relaxed_in": "r²SCAN", "starting_structure": "a calculated one from the Alexandria database"}, "values": {"mean_charges_e": {"Ni": 0.57, "Pt": -0.17, "Cu": 0.51}, "mean_basin_volumes_Å3": {"Ni": 9.8, "Pt": 15.9, "Cu": 9.9}}, "ground_state": {"method": "r²SCAN", "program": "our DFT code", "energy_above_hull_meV_per_atom": 5, "magnetic_order": "antiferromagnetic"}, "run_times": {"this_property": ["Our DFT code, r²SCAN single point with Bader charges (32 atoms, 324 k-points, spin-polarised): 3.2 min on 16 vCPUs (Intel Xeon)."]}}